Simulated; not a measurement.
{"formula": "MgZnSe2", "space_group": "I-42d", "property": "doping limits", "method": {"name": "r²SCAN+rVV10 supercells of the charged native defects, at one k-point, corrected for their size, and set against HSE06's band edges", "program": "VASP 6.6.1, with our DFT code for the band edges and the permittivity, and pydefect 0.10.1 for the correction", "known_error": "Where two crystals' limits differed by 0.75 eV or more, the one with the lower value had reached the higher measured carrier density in 26 of 26 p-type pairs, mostly against three oxides, and 36 of 47 n-type ones, and in wide gaps the limits can be too hopeful by 0.7 eV or more."}, "notes": ["The limits are from vacancies of Mg, Zn and Se; interstitial Mg, Zn and Se; the antisites Se on Mg, Se on Zn, Mg on Se and Zn on Se. Net charges are in brackets, with any spin. With its electrons paired, each is taken at its usual charges, or, if it has none, at growing charges of both signs, up to one that is too great for it, and beyond 4 only as far as its ions' full charges lead. Unpaired electrons are tried where one of those states has a level for them. A listed state needn't be the defect's stable one anywhere in the gap, and at a high charge may include carriers that the host traps beside it. The supercell has 48 atoms, and its images lie 10.8 Å apart. There, at one mean-value k-point, away from Γ, VASP relaxed 59 defect structures with PBEsol, and then, with r²SCAN+rVV10, each defect's best at each charge that it held. A relaxation stops, often at its first step in the second functional, once it is predicted to gain under 4 meV more in the first or 8 meV in the second, and that gain is counted. One that runs out of steps may have up to 50 meV left. The size correction (after Kumagai and Oba) uses a static permittivity of 7.8 to 7.9 by axis.", "A limit is the Fermi level at which the first of these native defects costs nothing, and says nothing of whether a dopant dissolves or is shallow.", "The remaining notes are on the crystal's structure and ground state.", "The gap in r²SCAN+rVV10 is typically 20 to 30% too narrow, by our tests."], "caution": "Some of these results are doubtful; see the notes after them.", "structure": {"cell": {"a": 5.8, "c": 11.514}, "sites": [["Mg", "4a", 0, 0, 0], ["Zn", "4b", 0, 0, 0.5], ["Se", "8d", 0.2657, 0.25, 0.125]], "relaxed_in": "r²SCAN+rVV10", "starting_structure": "a calculated one from the Alexandria database"}, "values": {"host_band_gap_eV": 3.06, "p_type_limit_above_valence_band_eV": -0.06, "n_type_limit_below_conduction_band_eV": -0.01, "growth_for_these_limits": "the best for each doping"}, "ground_state": {"method": "r²SCAN+rVV10", "program": "our DFT code", "energy_above_hull_meV_per_atom": 25, "magnetic_order": "none"}, "notes_on_the_results": {"notes": ["Aligned by the mean electrostatic potential, HSE06's valence-band top lies 0.34 eV below r²SCAN+rVV10's, and its conduction-band bottom 0.15 eV above r²SCAN+rVV10's, whose gap is 2.57 eV with the supercell's settings. The chemical potentials are bounded by the crystal's competing phases, calculated in our DFT code with r²SCAN+rVV10 at 0 K. Any lower form of its own formula is ignored. These energies put the crystal 25 meV per atom above its competing phases of other formulas, which is within the functional's error, so it is taken as level with them, which narrows the chemical potentials' range or fixes them.", "p-type limit: −0.06 eV, counted from the valence-band top into the gap, and so inside the band. Only with the Fermi level there would interstitial Zn (2+) and interstitial Mg (2+) cost nothing. In a gap this wide, the error in that edge leaves it open whether p-type doping is hindered. This is with chemical potentials, counted from the elements at 0 K, of −2.88 eV for Mg, −1.59 eV for Zn and −0.07 eV for Se, in equilibrium with solid MgSe from the Materials Project, solid ZnSe from the Materials Project and solid MgSe₂ from the Materials Project.", "In that growth, with the Fermi level at the valence-band top, the formation energies, in the order in which the donors would pin it, are 0.11 eV for interstitial Zn (2+), 0.12 eV for interstitial Mg (2+), 0.46 eV for Se on Mg (2+), 0.65 eV for Se on Zn (2+), 0.96 eV for the Se vacancy (2+), 2.94 eV for Mg on Se (4+), 2.94 eV for Zn on Se (4+), 0.86 eV for Se on Mg (+, spin 1/2), 0.97 eV for Se on Zn (+, spin 1/2), 3.15 eV for Zn on Se (3+, spin 1/2), 3.45 eV for Mg on Se (3+, spin 1/2), 3.15 eV for Zn on Se (2+), 4.01 eV for Mg on Se (2+), 2.41 eV for interstitial Zn (+, spin 1/2), 2.69 eV for the Se vacancy (+, spin 1/2), 4.64 eV for Zn on Se (+, spin 1/2) and 5.83 eV for Mg on Se (+, spin 1/2). Interstitial Zn (2+) has 4 Se at 2.47 Å.", "n-type limit: −0.01 eV, counted from the conduction-band bottom into the gap, and so inside the band. Only with the Fermi level there would the Mg vacancy (2−) cost nothing. In a gap this wide, the error in that edge leaves it open whether n-type doping is hindered. This is with chemical potentials, counted from the elements at 0 K, of −1.29 eV for Mg, 0.00 eV for Zn and −1.66 eV for Se, in equilibrium with elemental Zn, solid MgSe from the Materials Project and solid ZnSe from the Materials Project.", "In that growth, with the Fermi level at the conduction-band bottom, the formation energies, in the order in which the acceptors would pin it, are 0.03 eV for the Mg vacancy (2−), 0.13 eV for the Zn vacancy (2−), 4.54 eV for Se on Mg (4−), 2.56 eV for the Se vacancy (2−), 4.00 eV for Se on Mg (3−, spin 1/2), 5.91 eV for Zn on Se (4−), 4.52 eV for Zn on Se (3−, spin 1/2), 3.06 eV for Se on Mg (2−), 3.32 eV for interstitial Se (2−), 3.32 eV for Zn on Se (2−), 6.85 eV for Mg on Se (4−), 5.21 eV for Mg on Se (3−, spin 1/2), 1.91 eV for the Zn vacancy (−, spin 1/2), 2.14 eV for the Mg vacancy (−, spin 1/2), 2.30 eV for the Se vacancy (−, spin 1/2), 5.00 eV for Mg on Se (2−), 2.93 eV for Zn on Se (−, spin 1/2), 3.87 eV for Se on Mg (−, spin 1/2), 4.06 eV for interstitial Se (−, spin 1/2) and 4.49 eV for Mg on Se (−, spin 1/2). Where a defect costs more at a greater charge, by these energies it never takes that charge with the Fermi level in the gap. Around the Mg vacancy (2−), its 4 nearest Se (at first 2.56 Å away) move about 0.15 Å inwards.", "HSE06 often falls short in a gap this wide. DD-RSH-CAM, a hybrid whose exact exchange follows the crystal's screening in r²SCAN, puts the band edges 3.8 eV apart, by our DFT code and without spin–orbit coupling. With its edges in place of HSE06's, the same defects would give a p-type limit of 0.36 eV and an n-type limit of 0.35 eV. In our tests on four oxides and nitrides, published n-type limits lay within about 0.2 eV of DD-RSH-CAM's, and three p-type ones between the two hybrids'.", "Se on Mg (4+), Se on Mg (3+), Se on Zn (4+) and Se on Zn (3+) are left out, since each doesn't hold that charge here, and takes electrons from the valence band or from distant atoms. Whether a defect holds a charge was tested only in PBEsol or r²SCAN, so a state that is left out might be held with the Fermi level between r²SCAN's band edge and HSE06's. The p-type limit lies beyond r²SCAN's own band edge, so such a state could pin the Fermi level sooner. A hole or an electron in a wide orbital that is made of a band's own states is taken to move with that band's edge from r²SCAN to HSE06. The formation energies above include that change, which is 0.34 eV for the Mg vacancy (−, spin 1/2).", "Another form of this crystal is 1 meV per atom lower, so this one may be unstable to a distortion that this supercell can't hold."]}, "run_times": {"this_property": ["Our DFT code, r²SCAN single point, 2 runs (8 atoms): 7 s (75 k-points) and 12 s (200 k-points) on 4 vCPUs (AMD EPYC).", "Our DFT code, r²SCAN single point with band energies, 3 runs (8 atoms): from 9 s (75 k-points, bands at 3 k-points) to 16 s (75 k-points, bands at 49 k-points) on 4 vCPUs (AMD EPYC), summing to 34 s.", "Our DFT code, HSE06 single point (8 atoms, 75 k-points): 32 s on 16 vCPUs (AMD EPYC).", "Our DFT code, r²SCAN DFPT Γ-point phonons, permittivity and Born charges with their ground state (8 atoms, 75 k-points, further k-points of its own for the field's response): 28 s on 16 vCPUs (AMD EPYC).", "pydefect, finite-size charge corrections, 96 runs: 2 to 4 s each on 4 vCPUs, summing to 5.0 min.", "Our DFT code, r²SCAN DFPT permittivity and Born charges with their ground state (8 atoms, 75 k-points, further k-points of its own for the field's response): 34 s on 4 vCPUs (AMD EPYC).", "Our DFT code, RPA@r²SCAN dielectric matrix at one q-point with its ground state (8 atoms, 4 k-points, 808 empty bands, 150 eV screening cutoff): 17 s on 16 vCPUs (AMD EPYC).", "Our DFT code, DD-RSH-CAM single point (8 atoms, 75 k-points): 50 s on 16 vCPUs (AMD EPYC).", "Its runs, timed or not, include those on the perfect crystal, and any on an element, but not those behind its hull of competing phases."]}}